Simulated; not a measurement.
{"formula": "CaBi2O4", "space_group": "C2/c", "property": "point defect", "of": {"defect": "interstitial Ca"}, "method": {"name": "HSE06 supercell at one k-point, with the atoms held where r²SCAN left them after a search in PBEsol, and corrected for its size", "program": "VASP 6.6.1, with our DFT code for the band gap and the permittivities, and pydefect 0.10.1 for the correction", "known_error": "This sort of defect wasn't checked systematically, but donors' levels deeper than 0.1 eV were 0.3 eV from measured ones on average, and anion vacancies' 0.5 eV."}, "notes": ["Charges from +2 to 0 were calculated, in a supercell of 56 atoms whose images lie 10.2 Å apart. There, at one mean-value k-point, away from Γ, VASP relaxed seven defect structures with PBEsol, and then, with r²SCAN, the best at each charge that the defect held. A relaxation stops, often at its first step in the second functional, once it is predicted to gain under 4 meV more in the first or 8 meV in the second, and that gain is counted. One that runs out of steps may have up to 50 meV left. The size correction (after Kumagai and Oba) uses a static permittivity of 8 to 23 by axis.", "Only its likeliest places were calculated, so a lower one may have been missed. Only the nearest neighbours are listed, so longer bonds may be left out.", "In such a compound of Bi, HSE06's gap may be too wide as well as too narrow, and the levels' depths err with it.", "The remaining notes are on the crystal's structure and ground state.", "With spin–orbit coupling a gap in r²SCAN is usually too narrow, so it needn't be nearer the real one than the gap without."], "caution": "Some of these results are doubtful; see the notes after them.", "values": {"host_band_gap_eV": 3.67, "stable_charges": [2, 1, 0], "further_charges_may_be_stable": true, "transition_levels": [{"charges": "+2/+1", "above_valence_band_eV": null, "below_conduction_band_eV": null}, {"charges": "+1/0", "above_valence_band_eV": null, "below_conduction_band_eV": null}]}, "structure": {"cell": {"a": 16.814, "b": 11.64, "c": 12.342, "beta": 125.02}, "sites": [["Ca", "8f", 0.0469, 0.1007, 0.4188], ["Ca", "8f", 0.2066, 0.2129, 0.3365], ["Bi", "8f", 0.0624, 0.4065, 0.4395], ["Bi", "8f", 0.0844, 0.26, 0.9888], ["Bi", "8f", 0.1472, 0.0976, 0.7683], ["Bi", "8f", 0.1911, 0.4618, 0.7844], ["O", "8f", 0.004, 0.1069, 0.9242], ["O", "8f", 0.0597, 0.3657, 0.6054], ["O", "8f", 0.0644, 0.2834, 0.1392], ["O", "8f", 0.1019, 0.062, 0.2844], ["O", "8f", 0.1452, 0.2722, 0.4532], ["O", "8f", 0.1873, 0.0826, 0.6356], ["O", "8f", 0.2002, 0.4899, 0.6216], ["O", "8f", 0.2239, 0.1844, 0.1595]], "relaxed_in": "r²SCAN", "starting_structure": "a calculated one from the Materials Project"}, "ground_state": {"method": "r²SCAN", "program": "our DFT code", "energy_above_hull_meV_per_atom": 0, "magnetic_order": "none"}, "notes_on_the_results": {"notes": ["VASP then ran HSE06 on three of the defect's structures and on the perfect cell, with the atoms held. Those are the states that were stable in r²SCAN or might become so, and the hybrid hasn't tested any other charge. The valence-band top is the perfect cell's highest level, moved by r²SCAN's step from its k-point to the true top, and the gap of 3.7 eV is HSE06's by our DFT code. These values leave out spin–orbit coupling, which narrows the ground state's gap by 0.12 eV.", "A carrier is widely spread in the hybrid. In so small a cell its exchange with itself and the size correction then make its level too deep, so that isn't settled.", "As the Fermi level rises through the gap, the defect's charge goes from +2 to +1, then 0. (+2/+1) isn't settled, and came out 3.31 eV above the valence-band top and 0.36 eV below the conduction-band bottom. (+1/0) isn't settled, and came out 3.32 eV above the valence-band top and 0.35 eV below the conduction-band bottom. No negative state was found to be stable in the gap.", "Counting from the valence-band top, the study from r²SCAN's energies, in the same gap, has (+2/0) at 3.17 eV.", "At a charge of +2, it has 6 O at 2.27 to 2.35 Å. At a charge of +1, with one unpaired electron and 42% of the atoms' spin on four Bi, it has 6 O at 2.27 to 2.36 Å. At a charge of 0, it has 6 O at 2.25 to 2.37 Å.", "At a charge of +1 a carrier has a wide orbital, which in so small a cell gains up to 0.13 eV too much by exchange with itself, so it may be bound that much less.", "No run was made at a negative charge, since the search stops where PBEsol shows no level of the defect's own for more electrons, so such a state isn't ruled out.", "The remaining notes are on the crystal's structure and ground state.", "Learned potentials relaxed some other structures of this formula and put them higher, and DFT didn't calculate them, so one may still be lower.", "The ground state's band edges weren't searched for again with spin–orbit coupling, so its gap with that may be too wide.", "Without spin–orbit coupling, a wide gap in r²SCAN of an oxide of Bi is typically within about 10% of the measured edge of absorption."]}, "run_times": {"this_property": ["Our DFT code, r²SCAN single point (56 atoms, 12 k-points): 10 s on 16 vCPUs (AMD EPYC).", "Our DFT code, HSE06 single point with band energies (56 atoms, 9 k-points, bands at 1 k-point): 4.9 min on 32 vCPUs (AMD EPYC).", "Our DFT code, r²SCAN single point with band energies (56 atoms, 3×3×3 k-mesh, bands at 4 k-points): 23 s on 16 vCPUs (AMD EPYC).", "Our DFT code, r²SCAN DFPT Γ-point phonons, permittivity and Born charges with their ground state (56 atoms, 12 k-points, further k-points of its own for the field's response): 6.2 min on 16 vCPUs (AMD EPYC).", "pydefect, finite-size charge corrections, 11 runs: 2 to 3 s each on 4 vCPUs, summing to 26 s.", "Its runs, timed or not, include those on the perfect crystal, and the semilocal search for the defect's structures."]}}